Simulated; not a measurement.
{"property": "core-level binding energies and their shifts (XPS)", "surface": "α-cristobalite SiO₂(101) with 2.4 OSiMe₃ and 2.4 OH per nm²", "species": "Hacac (acetylacetone (enol)), adsorbed whole. No atom of it is within bonding distance of the surface. It accepts 1 hydrogen bond.", "structure_from": "r²SCAN+rVV10 in our DFT code relaxed it, after a search with a learned potential. It's the lowest structure found in which the adsorbate stays whole, but the search also met a lower product of a reaction. In that functional it lies at -0.76 eV from the clean slab and the free adsorbate.", "series": ["Core levels after adsorption of the β-diketones on α-cristobalite SiO₂(101) with 2.4 OSiMe₃ and 2.4 OH per nm², changing the end groups", "Core levels after adsorption of Hacac on the metals, nitrides and oxides that meet in selective deposition, changing the surface", "Core levels after adsorption of Hacac on α-cristobalite SiO₂(101), changing how the surface is ended"], "slab": "The slab was cut from the bulk crystal, with two sheets of tetrahedra. Its lowest layers are held at the bulk's places, and their cut bonds are capped with H. Its top was annealed with the learned potential PET-MAD-S 1.6, and r²SCAN+rVV10 then chose among several forms. SiMe₃ took the place of H in half of the silanols. Here its cell has 66 O, 36 Si, 56 H and 17 C in all, on 1.63 nm², which makes 0.61 of the added species per nm². The groups are crowded, and this is one of several ways to place them.", "definition": "A binding energy is the energy that takes one electron out of that atom's core shell, with the other electrons relaxed and the nuclei held, as in the main line of an X-ray photoelectron spectrum (XPS). It counts from the clean face's vacuum level, with the substrate's own lines held where they are on the clean face, as spectra are aligned in practice. A measured spectrum counts from the sample's Fermi level, and so lies several eV lower, so it's the distances between the lines here, the substrate's included, that compare with one. A shift is this line less the other, so that a positive one is a higher binding energy. Its initial-state part is the change in the depth of the shell's Kohn–Sham level without a hole, and its final-state part is the rest, which is negative where the hole is better screened. Satellites, multiplets and vibrations are left out.", "method": "Plane-wave PAW DFT in VASP 6.6.1, in r²SCAN, HSE06 and PBEsol, all on that one structure, with a cutoff of 450 eV, real-space projectors, Gaussian smearing of 0.05 eV, the Γ point, and the Coulomb kernel cut off across the vacuum. The PAW files are O, Si_GW, H and C. Each energy is the difference of two self-consistent total energies, with and without the hole (ΔSCF). The hole is spherical and has no spin, and the rest of the core is frozen. The runs have no spin. The electron leaves the slab. Our own classical correction turns the thin slab, with a hole in every cell, into a thick solid with one hole. It treats the hole as a charge in a layered dielectric (after Komsa and Pasquarello, Phys. Rev. Lett. 110, 095505, 2013), whose permittivity is the slab's own answer to a field in r²SCAN. With a hole the bands' fillings are held, with few or no empty bands, so VASP's warnings of too few bands and of their order are expected. The energy is minimised until a step gains under 3 meV, or for at most 16 steps (twice, if those still gain over 30), in PBEsol from the ground state's orbitals, and then in each other functional from the last one's. That aims at the state which grows out of the ground state, though where the hole pulls an empty level down, electrons can drift into it. Charges are Bader's, from critic2, and count the hole's own. They're only a rough guide to a shift, since a hole makes its atom's basin swell, and the border between two atoms of one element moves easily. So a species' gain of Bader electrons overstates what the hole draws from the slab, most of all where its atom is bonded to the surface. A bond here is a distance within about 0.4 Å of the sum of two covalent radii.", "scale": "The calculation gives only differences, so each functional is made to match one measured line of each element, which no shift depends on: O 1s at 539.9 eV in H2O gas (as given by Ozaki et al., 2016); C 1s at 290.84 eV in CH4 gas (as given by Wang and Chong, 2025); Si 2p3/2 at 107.1 eV in SiH4 gas (our estimate from the 107.3 eV that Ozaki et al., 2016 give for Si 2p, which we take for the doublet's centre).", "known_errors": "Our lab check was on OH, water and small molecules on oxides, half of them on TiO₂. r²SCAN missed 14 measured shifts between two lines of one element in one sample by 0.30 eV on average, or 11% of their mean size (HSE06 by 0.31 eV and PBEsol by 0.29 eV), and by 1.1 at most, and had the right sign in 14 of the 14 of 0.2 eV or more. It missed 4 distances between lines of unlike elements by 0.34 eV on average, or 0.16% (HSE06 by 0.26 eV and PBEsol by 0.53 eV), and by 0.5 at most. That met our own marks. It had no case like this one, with such a species on this sort of substrate, so these values' errors may be larger. On the molecules by which we chose the PAW files, r²SCAN's shifts differed on average from those of all-electron PySCF, whose whole core relaxes, by 0.03 eV for O (2%; 8 molecules; 0.05 eV in the final-state part alone), 0.05 eV for C (1%; 10 molecules; 0.03 eV in the final-state part alone) and 0.18 eV for Si (7%; 6 molecules; 0.11 eV in the final-state part alone). In tests on a few insulators and semiconductors, a line moved by 0.03 eV on average and 0.16 at most with the holes twice as far apart, at the same coverage (21 holes, in PBEsol); by 0.03 eV on average and 0.10 at most with a thicker slab (9 holes, in PBEsol); by 0.01 eV on average and 0.08 at most with a finer k-mesh (15 holes, in PBEsol); by 0.03 eV on average and 0.13 at most with a cutoff of 600 eV and exact projectors (9 holes, in r²SCAN). Between our thin slabs of one compound, the distance of the substrate's own lines from each other varies by up to about 0.4 eV (0.7 in SrTiO₃). No shift of a surface species from a free molecule was checked against measurements, and such a one also has the error of the face's vacuum level. The lines are for this coverage, and include the field of the species in the other cells. In three PBEsol tests outside metals, a quarter of the coverage moved a line by 0.14 to 0.37 eV, or 14 to 27% of the species' change to the vacuum level. A line also depends on its structure: bonds 0.02 Å shorter moved one molecule's Hf 4f by 0.22 eV.", "substrate": {"about": "Its own lines are of a hole on one atom near the clean slab's middle, which is only 7 Å under its outermost atoms, moved by their initial-state shifts to the mean of that element's atoms there.", "binding_energy_eV": {"Si 2p3/2": {"r²SCAN": 107.84, "HSE06": 107.87, "PBEsol": 107.58}, "O 1s": {"r²SCAN": 537.27, "HSE06": 537.23, "PBEsol": 537.22}}, "electronic_permittivity_in_the_slab's_middle_in_r²SCAN": 2.2, "change_of_the_vacuum_level_from_the_clean_face's_in_r²SCAN_eV": -0.55}, "lines": [{"line": "O 1s", "atom": "O1", "which_is": "O in Hacac (which has no bond to the surface), bonded to C", "atoms_like_it_with_itself": 1, "bond_lengths_ang": {"C": [1.27]}, "hydrogen_bonds": ["accepted from O, 1.71 Å from the H", "accepted from O, 1.52 Å from the H"], "height_over_the_clean_face's_outermost_heavy_atom_ang": -0.9, "binding_energy_eV": {"r²SCAN": 536.92, "HSE06": 536.87, "PBEsol": 536.99}, "shifts": [{"from": "the substrate's own line", "eV": {"r²SCAN": -0.35, "HSE06": -0.35, "PBEsol": -0.23}, "initial-state_part_in_r²SCAN_eV": 0.32, "final-state_part_in_r²SCAN_eV": -0.67}, {"from": "free Hacac's O bonded to C", "eV": {"r²SCAN": -0.3, "HSE06": -0.31, "PBEsol": -0.34}, "initial-state_part_in_r²SCAN_eV": 0.68, "final-state_part_in_r²SCAN_eV": -0.98}], "in_r²SCAN": {"bader_charge_without_and_with_the_hole_e": [-1.21, -0.73], "species'_gain_of_bader_electrons_with_the_hole": 0.1, "correction_for_the_hole's_images_already_included_eV": 2.3}}, {"line": "C 1s", "atom": "C2", "which_is": "C in Hacac (which has no bond to the surface), bonded to O and 2 C", "atoms_like_it_with_itself": 2, "bond_lengths_ang": {"O": [1.27], "C": [1.42, 1.48]}, "height_over_the_clean_face's_outermost_heavy_atom_ang": -0.5, "binding_energy_eV": {"r²SCAN": 292.4, "HSE06": 292.62, "PBEsol": 292.33}, "shifts": [{"from": "free Hacac's C bonded to O and 2 C (the mean of 2 such atoms, at 292.87 eV in r²SCAN)", "eV": {"r²SCAN": -0.47, "HSE06": -0.42, "PBEsol": -0.52}, "initial-state_part_in_r²SCAN_eV": 0.4, "final-state_part_in_r²SCAN_eV": -0.87}], "in_r²SCAN": {"bader_charge_without_and_with_the_hole_e": [0.79, -0.32], "species'_gain_of_bader_electrons_with_the_hole": 0.09, "range_of_the_like_atoms'_initial-state_shifts_from_this_one_eV": [0.0, 0.2], "correction_for_the_hole's_images_already_included_eV": 2.33}}, {"line": "O 1s", "atom": "O3", "which_is": "O in Hacac (which has no bond to the surface), bonded to H and C", "atoms_like_it_with_itself": 1, "bond_lengths_ang": {"H": [1.02], "C": [1.32]}, "hydrogen_bonds": ["donated to O, 1.52 Å from the H"], "height_over_the_clean_face's_outermost_heavy_atom_ang": 1.3, "binding_energy_eV": {"r²SCAN": 538.48, "HSE06": 538.46, "PBEsol": 538.46}, "shifts": [{"from": "the substrate's own line", "eV": {"r²SCAN": 1.22, "HSE06": 1.23, "PBEsol": 1.24}, "initial-state_part_in_r²SCAN_eV": 1.33, "final-state_part_in_r²SCAN_eV": -0.11}, {"from": "free Hacac's O bonded to H and C", "eV": {"r²SCAN": -0.21, "HSE06": -0.2, "PBEsol": -0.26}, "initial-state_part_in_r²SCAN_eV": 0.62, "final-state_part_in_r²SCAN_eV": -0.83}], "in_r²SCAN": {"bader_charge_without_and_with_the_hole_e": [-1.23, -0.74], "species'_gain_of_bader_electrons_with_the_hole": 0.07, "correction_for_the_hole's_images_already_included_eV": 2.38}}, {"line": "C 1s", "atom": "C4", "which_is": "C in Hacac (which has no bond to the surface), bonded to 3 H and C", "atoms_like_it_with_itself": 1, "bond_lengths_ang": {"H": [1.09, 1.09, 1.1], "C": [1.48]}, "height_over_the_clean_face's_outermost_heavy_atom_ang": -1.4, "binding_energy_eV": {"r²SCAN": 289.72, "HSE06": 289.76, "PBEsol": 289.66}, "shifts": [{"from": "free Hacac's C bonded to 3 H and C (the one at 290.88 eV in r²SCAN, 1.50 Å from its heavy neighbour)", "eV": {"r²SCAN": -1.16, "HSE06": -1.18, "PBEsol": -1.22}, "initial-state_part_in_r²SCAN_eV": -0.14, "final-state_part_in_r²SCAN_eV": -1.02}], "in_r²SCAN": {"bader_charge_without_and_with_the_hole_e": [0.0, -1.15], "species'_gain_of_bader_electrons_with_the_hole": 0.07, "correction_for_the_hole's_images_already_included_eV": 2.24}}, {"line": "C 1s", "atom": "C5", "which_is": "C in Hacac (which has no bond to the surface), bonded to 3 H and C", "atoms_like_it_with_itself": 1, "bond_lengths_ang": {"H": [1.09, 1.09, 1.09], "C": [1.48]}, "height_over_the_clean_face's_outermost_heavy_atom_ang": 3.3, "binding_energy_eV": {"r²SCAN": 291.08, "HSE06": 291.12, "PBEsol": 291.02}, "shifts": [{"from": "free Hacac's C bonded to 3 H and C (the one at 291.21 eV in r²SCAN, 1.49 Å from its heavy neighbour)", "eV": {"r²SCAN": -0.13, "HSE06": -0.12, "PBEsol": -0.17}, "initial-state_part_in_r²SCAN_eV": 0.48, "final-state_part_in_r²SCAN_eV": -0.61}], "in_r²SCAN": {"bader_charge_without_and_with_the_hole_e": [0.02, -1.13], "species'_gain_of_bader_electrons_with_the_hole": 0.05, "correction_for_the_hole's_images_already_included_eV": 2.57}}, {"line": "C 1s", "atom": "C6", "which_is": "C in Hacac (which has no bond to the surface), bonded to H and 2 C", "atoms_like_it_with_itself": 1, "bond_lengths_ang": {"H": [1.08], "C": [1.37, 1.42]}, "height_over_the_clean_face's_outermost_heavy_atom_ang": 0.9, "binding_energy_eV": {"r²SCAN": 289.81, "HSE06": 289.83, "PBEsol": 289.86}, "shifts": [{"from": "free Hacac's C bonded to H and 2 C", "eV": {"r²SCAN": -0.33, "HSE06": -0.33, "PBEsol": -0.38}, "initial-state_part_in_r²SCAN_eV": 0.47, "final-state_part_in_r²SCAN_eV": -0.8}], "in_r²SCAN": {"bader_charge_without_and_with_the_hole_e": [0.06, -1.27], "species'_gain_of_bader_electrons_with_the_hole": 0.08, "correction_for_the_hole's_images_already_included_eV": 2.39}}], "agreement_of_the_functionals": {"shifts_whose_sign_they_agree_on": 8, "shifts_whose_sign_they_disagree_on": 0, "their_mean_span": "0.06 eV, or 12% of the shifts' mean size"}, "clean_face's_top_atoms'_binding_energies_in_r²SCAN_eV": ["C bonded to 3 H and Si, 0.0 Å deep: 289.00", "O bonded to H and Si, 3.3 Å deep: 537.76", "O bonded to 2 Si, 2.7 Å deep: 536.72", "C bonded to 3 H and Si, 0.8 Å deep: 288.84", "C bonded to 3 H and Si, 1.9 Å deep: 288.60"], "structure": {"about": "In Å, with z along the outward normal. The atoms with lines are numbered, and the rest of the species and the slab's nearest atoms follow.", "cell_ang": [[12.857, 0.0, 0.0], [-2.052, 12.692, 0.0], [0.0, 0.0, 25.0]], "atoms": ["O1 0.00 0.00 0.00", "C2 -0.63 0.99 0.49", "O3 0.53 -0.79 2.28", "C4 -1.28 1.95 -0.44", "C5 -0.14 0.36 4.22", "C6 -0.70 1.17 1.90", "C -0.11 0.26 2.74", "H -1.77 1.42 -1.25", "H -0.51 2.58 -0.90", "H -1.99 2.60 0.07", "H -1.22 2.02 2.30", "H 0.88 0.38 4.61", "H -0.67 1.25 4.55", "H -0.62 -0.52 4.64", "H 0.46 -0.72 1.26", "H 0.56 0.19 -1.60", "H 2.66 -1.14 0.76", "O 0.99 4.31 -1.75", "H -2.17 -1.21 -0.08", "H -4.14 0.70 -1.50", "H -0.30 -3.08 0.93", "H 1.96 2.10 -0.90", "O -2.02 1.56 -3.79", "H -0.25 4.38 0.98", "O 0.99 0.49 -2.43", "O -2.82 3.64 -2.43", "H 2.06 1.72 0.83", "H -2.72 5.29 0.46", "H -0.56 -2.71 -0.77", "H 2.43 -1.26 -0.98", "H -3.05 -0.78 1.37", "C 3.17 -1.06 -0.20", "C -0.18 -3.47 -0.08", "C 0.80 4.67 1.08", "H 1.35 3.80 1.42", "Si -2.82 2.96 -3.91", "C 2.64 1.97 -0.06", "H 0.89 -3.59 -0.28", "H -4.87 0.97 0.08"]}, "run_times": ["the ground state of a slab in VASP, in PBEsol and then r²SCAN and then HSE06, with its answer to a field (175 atoms): 1,868 s on 16 vCPUs (AMD EPYC).", "a core hole of a slab in VASP, in PBEsol and then r²SCAN and then HSE06, 6 runs (175 atoms): 858 to 1,851 s each on 16 vCPUs (AMD EPYC, Intel Xeon)."]}